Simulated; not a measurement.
{"formula": "Mg4ZrPt5", "space_group": "P4/mmm", "property": "magnetic ground state among collinear orders", "method": {"name": "r²SCAN", "program": "dft", "known_error": "On metals with no moment on V to Ni or in an f shell in our tests, it told rightly whether a magnet has a net moment or is an antiferromagnet in 4 of 7, gave moments to 7 of 18 that have no magnetic order, and made weak magnets' moments several times too large. Its competing phases and elements may have used any of our builds. Put on one zero, their energies agreed within 0.13 meV per atom in nine of ten, but about one magnetic run in fifty ended in another state."}, "notes": ["The moments are spins alone, and a site's is that within a sphere whose radius is about 0.4 of its atom's shortest bond.", "The values with spin–orbit coupling rest on a further run, with no atom moved and the spins started along c. All the others leave it out."], "caution": "Some of these results are doubtful; see the notes after them.", "values": {"magnetic_order": "antiferromagnetic", "kind_of_order_is_decided_in_this_method": false, "net_moment_μB_per_formula_unit": 0.0, "site_moments_μB": {"Zr": [0.22, -0.22]}, "with_spin_orbit": {"sizes_of_spin_moments_μB": {"Zr": 0.23}}, "without_it_on_the_same_k_points": {"sizes_of_spin_moments_μB": {"Zr": 0.23}}, "list_of_orders": [{"order": "the ground state's order (spins opposed in all of the Zr–Zr pairs at 17.58 Å)", "energy_meV_per_magnetic_atom": -0.2}, {"order": "parallel spins", "energy_meV_per_magnetic_atom": 0}, {"order": "no moments", "energy_meV_per_magnetic_atom": 16.4}]}, "structure": {"cell": {"a": 3.026, "c": 17.49}, "sites": [["Mg", "2g", 0, 0, 0.21], ["Mg", "2g", 0, 0, 0.4032], ["Zr", "1a", 0, 0, 0], ["Pt", "1d", 0.5, 0.5, 0.5], ["Pt", "2h", 0.5, 0.5, 0.1095], ["Pt", "2h", 0.5, 0.5, 0.3058]], "relaxed_in": "r²SCAN", "starting_structure": "a calculated one from the Alexandria database"}, "ground_state": {"method": "r²SCAN", "program": "dft", "energy_above_hull_meV_per_atom": 42}, "notes_on_the_results": {"notes": ["By their coarse meshes of k-points, the list's energies can be several meV off.", "The magnetic order is undecided, since the lowest states are too close to rank with confidence. One of them has a net moment of 0.4 μB per formula unit, and the values are for another. Spins are parallel out to 17.11 Å, and opposed in all of the Zr–Zr pairs at 17.49 Å and in none at 17.64 Å. The spins form alternating (001) layers, 17.5 Å apart. DFT often gives a metal weak moments that the real one lacks, so this one's may not be real.", "This is the lowest state found from eight collinear starts. The list's distances and energies, per Zr, are from rougher runs with fewer k-points, on the structure relaxed from parallel spins. With the two compared states relaxed and with the full k-points, this state lies 0.9 meV per Zr below parallel spins."]}}